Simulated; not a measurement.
{"formula": "InSb2Te", "space_group": "P4/mmm", "property": "Mössbauer parameters", "of": {"nucleus": "121Sb"}, "method": {"name": "r²SCAN+rVV10", "program": "dft", "known_error": "In our tests its isomer shifts missed 16 measured ones by 0.5 mm/s on average, and its quadrupole couplings missed 83 measured ones of various elements, three of them Sb's, by 10% in the median."}, "notes": ["The parameters are for atoms at rest. Velocities are for the γ ray of 37.13 keV. The coupling is eQVzz, for the ground level's tabulated quadrupole moment Q of −543 mb (Stone, IAEA, INDC(NDS)-0833, 2021). A site's number counts its element's sites in the structure's order.", "The isomer shift is against InSb, from the density at the nucleus by a straight line that is fitted to the measured shifts of 16 sites. In our tests that line put InSb itself at +0.47 mm/s, and not at zero. How well it ranks similar crystals hasn't been tested.", "Spin–orbit coupling is left out, which can move the gradients at and beside In, Sb and Te. In our tests it moved some heavy elements' by next to nothing, and Bi's in Bi₂Se₃ by over half."], "caution": "Some of these results are doubtful; see the notes after them.", "structure": {"cell": {"a": 4.377, "c": 6.096}, "sites": [["In", "1a", 0, 0, 0], ["Sb", "1b", 0, 0, 0.5], ["Sb", "1d", 0.5, 0.5, 0.5], ["Te", "1c", 0.5, 0.5, 0]], "relaxed_in": "r²SCAN+rVV10", "starting_structure": "a calculated one from the Alexandria database"}, "values": {"sites": {"Sb1": {"isomer_shift_mm_per_s": -1.82, "quadrupole_coupling_mm_per_s": 6.53, "Vzz_1e21_V_per_m2": -14.9, "asymmetry": 0, "Vzz_axis": "along c (towards a neighbouring In)"}, "Sb2": {"isomer_shift_mm_per_s": -3.16, "quadrupole_coupling_mm_per_s": -4.85, "Vzz_1e21_V_per_m2": 11.1, "asymmetry": 0, "Vzz_axis": "along c (towards a neighbouring Te)"}}, "mean_isomer_shift_mm_per_s": -2.49}, "ground_state": {"method": "r²SCAN+rVV10", "program": "dft", "energy_above_hull_meV_per_atom": 74, "magnetic_order": "none"}, "notes_on_the_results": {"notes": ["At Sb2, a coarser mesh of k-points changes the quadrupole coupling by 0.38 mm/s.", "By Löwdin's projections, Sb1's valence shell holds 1.69 s and 3.28 p electrons, of which the p orbital along the axis of Vzz holds 1.18 electrons, and the two across it 1.05 each on average; Sb2's valence shell holds 1.81 s and 3.10 p electrons, of which the p orbital along the axis of Vzz holds 0.96 electrons, and the two across it 1.07 each on average. These counts move charge from anions to cations, so they compare only between sites with like neighbours, and to about 0.03 electron. In our tests an imbalance of under 0.2 electron followed the gradient poorly. In a few test crystals an s electron was worth about −19 mm/s of shift, and a p electron +1."]}, "run_times": {"this_property": ["r²SCAN+rVV10 single point with electric field gradients, 2 runs (4 atoms): 8 s (3,380 k-points) and 15 s (8,424 k-points) on 16 vCPUs (AMD EPYC).", "r²SCAN+rVV10 single point (4 atoms, 1,792 k-points): 18 s on 4 vCPUs (AMD EPYC).", "Together these used 7.3 vCPU-minutes."]}}